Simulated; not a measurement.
{"film": "amorphous In–Ga–Zn oxide (In:Ga:Zn = 1:4:1)", "defect": "an oxygen vacancy", "method": "Plane-wave PAW DFT in VASP 6.6.1, with the potentials In_d, Ga_d_GW, Zn, O and H, at 450 eV, in a periodic amorphous cell of about 72 metal atoms, made self-consistent at the one k-point (¼, ¼, ¼). Each run begins with a rough one in PBEsol, which in a charged cell gives a BRMIX warning, as it starts from neutral atoms. Every run is a single point at a structure that r²SCAN relaxed in our DFT code, in a cell that a learned potential had quenched. A defect's structure is a minimum from a search about one site. It needn't be the lowest there, nor its charge the stable one. The cell has one defect for about 100 O, and a uniform background cancels any charge. Its O are matched to the perfect film's by the least movement, which also names any vacant site, and a distance from the defect is from the nearest of that site and its H. The O K edge is the absorption of X-rays by one O's 1s electron, in the dipole approximation, as the mean of three polarisations. The cell is made self-consistent, without spin, with a whole 1s electron or half of one taken from that O and from the cell, in the meta-GGA r²SCAN or LAK. With that density held, the empty levels are found at four special k-points. A line's energy is its level, plus the cost in total energy of the whole hole in the same functional, plus one constant for each method, which puts crystalline ZnO's highest peak at 537.6 eV, the median of seven published spectra, which span 1.1 eV. Lines are Gaussians, 1 eV wide at half height, and there are no vibrations or excitations of a second electron. Everything is for 528 to 548 eV. The edge is where the cross-section first reaches 0.25 Mb, the mean energy is weighted by it, and a peak is a maximum that stands out by 3% of the highest. An initial-state shift is the depth of r²SCAN's 1s level with no hole, less the mean in the perfect cell. For that, the levels of the half of the atoms that lie furthest from the defect are aligned with the perfect cell's. The O is the hydroxyl's, or at a vacancy the one within 4 Å whose level the vacancy changes most, up or down. It's compared with the O at the same site of the perfect film. A film's spectrum would be the mean over all its O. The initial-state shifts aren't corrected for the charged defect's periodic images or background. In, Ga and Zn count as bonded to O within 2.65, 2.35 and 2.5 Å, and to H within 2.45, 2.2 and 2.25, and H to O within 1.3.", "film's_making": "The film is modelled by 8 cubic, periodic and stoichiometric cells of 174 atoms, with no surface and no hydrogen of their own. A learned potential cooled each from a melt, at 10 K/ps from 1,900 to 700 K, at no pressure. r²SCAN relaxed the cells to zero pressure, though a cube keeps a shear stress of about 1 GPa, and aged them: it put a vacancy (neutral, and +2) or a proton at each O, or a hydride beside each metal atom, relaxed, undid that and relaxed again, and kept any form that was over 0.04 eV lower with no O–O or metal–metal bond. A wider search can still find lower ones. A sputtered or ALD film isn't made so, and its structure may differ.", "known_errors": "At three sites in r²SCAN with a whole hole, a 3×3×3 mesh in place of the four k-points changed the cross-section by 1% on average, and moved the edge and peaks by at most 0.1 eV, though a faint peak can come or go. No larger cell was tried, and no second code has repeated a spectrum.", "lab_check": "Six measured peaks of crystalline β-Ga₂O₃, In₂O₃ and Mg(OH)₂ were compared with our nearest ones. On the scale that we had fixed beforehand, from the highest peaks of ZnO and MgO, r²SCAN's with a whole hole were 1.0 eV off on average, or 30% of the peaks' spacing, which misses our bar of 15%. That matched different peaks of MgO, so after seeing the spectra we set the scale here on ZnO alone. On it the miss is 0.5 eV (15%) with a whole hole in either functional, which is no fresh test. Half a hole does as well on the oxides, but gives no separate first peak in the hydroxide. The heights weren't checked, and we found no measured spectrum of a film like these or of a defect.", "series": "O K edges: oxygen vacancies in amorphous In–Ga–Zn oxide (In:Ga:Zn = 1:4:1)", "cell": {"name": "cell 1, site 95", "atoms_with_no_defect": "In12 Ga48 Zn12 O102", "side_Å": 12.91, "film's_density_g/cm³": 5.53}, "charge": "+2", "metals_about_the_vacant_site_in_the_perfect_film": "Ga3", "atoms_within_4_Å_of_the_defect_or_described_below,_by_their_numbers_in_this_cell,_xyz_in_Å": "the vacant site: 0.00 0.00 0.00; O 149: 0.85 1.27 1.05; Ga 44: -1.02 1.61 0.61; Ga 18: 1.39 -0.49 1.43; Ga 50: 0.98 -0.70 -1.84; O 152: 2.04 -0.83 -0.25; O 167: -0.16 -2.09 -1.61; O 89: -2.53 0.80 0.04; O 136: -0.16 0.40 -2.82; Ga 37: -0.65 -2.81 0.01; O 154: -1.94 -2.10 1.07; O 122: 0.34 -1.17 2.86; O 166: -1.14 1.56 2.47; O 102: 0.91 -3.08 0.97; Ga 27: 0.62 2.12 2.74; O 111: -0.92 3.41 0.21; O 150: 2.01 1.79 -2.54; Ga 15: -1.84 -0.21 -3.31; O 88: 2.84 -0.46 2.59; O 79: 2.56 -0.92 -2.82", "about_this_form": ["The film doesn't go back once this defect is undone, so its changes include a lasting rearrangement."], "O": "atom 152", "is": "the most changed O within 4 Å", "neighbours_(and_how_many_O_each_metal_has)": "Ga at 1.83 Å (4 O), Ga at 1.89 Å (4 O), Ga at 1.92 Å (4 O)", "from_the_defect_Å": 2.22, "in_the_perfect_film": "Ga at 1.79 Å (4 O), Ga at 1.84 Å (5 O), Ga at 2.08 Å (6 O)", "moved_from_there_Å": 0.37, "initial-state_shift_in_r²SCAN_eV": 0.79, "of_which_the_change_from_the_perfect_film_eV": 1.2, "absorption_in_the_perfect_film": {"cross-section_in_Mb_at_every_0.5_eV_from_528_eV": {"r²SCAN, whole hole": "0.00 0.00 0.00 0.00 0.00 0.00 0.01 0.04 0.09 0.20 0.38 0.62 0.86 1.01 1.01 0.92 0.79 0.67 0.67 0.71 0.77 0.91 1.05 0.88 0.64 0.56 0.54 0.53 0.51 0.51 0.51 0.53 0.53 0.44 0.35 0.33 0.33 0.30 0.27 0.26 0.28", "r²SCAN, half a hole": "0.00 0.00 0.00 0.00 0.00 0.01 0.03 0.06 0.10 0.17 0.28 0.45 0.69 0.88 0.98 1.00 0.85 0.76 0.79 0.80 0.78 0.93 1.17 1.11 0.90 0.81 0.78 0.72 0.67 0.63 0.62 0.67 0.66 0.57 0.49 0.45 0.40 0.34 0.31 0.32 0.32", "LAK, whole hole": "0.00 0.00 0.00 0.00 0.00 0.00 0.01 0.04 0.10 0.21 0.38 0.62 0.84 0.97 0.97 0.91 0.77 0.66 0.67 0.70 0.73 0.84 1.00 0.87 0.62 0.54 0.53 0.51 0.49 0.50 0.49 0.50 0.51 0.44 0.36 0.33 0.33 0.29 0.26 0.26 0.28"}, "peaks_in_eV_(and_Mb)": {"r²SCAN, whole hole": "534.7 (1.03), 539.0 (1.05)", "r²SCAN, half a hole": "535.3 (1.01), 539.1 (1.19), 543.7 (0.68)", "LAK, whole hole": "534.7 (0.98), 539.0 (1.00), 543.9 (0.52)"}, "edge_eV": {"r²SCAN, whole hole": 532.67, "r²SCAN, half a hole": 532.89, "LAK, whole hole": 532.64}, "mean_energy_eV": {"r²SCAN, whole hole": 539.0, "r²SCAN, half a hole": 539.48, "LAK, whole hole": 538.99}}, "absorption_with_the_defect": {"cross-section_in_Mb_at_every_0.5_eV_from_528_eV": {"r²SCAN, whole hole": "0.00 0.00 0.00 0.00 0.00 0.00 0.00 0.03 0.09 0.17 0.36 0.81 1.29 1.38 1.06 0.76 0.69 0.70 0.67 0.61 0.56 0.50 0.52 0.63 0.79 0.84 0.71 0.57 0.47 0.41 0.42 0.48 0.48 0.46 0.44 0.42 0.40 0.38 0.37 0.38 0.39", "r²SCAN, half a hole": "0.00 0.00 0.00 0.00 0.00 0.00 0.01 0.04 0.10 0.18 0.31 0.53 0.84 1.21 1.24 1.03 0.97 0.94 0.82 0.73 0.67 0.61 0.57 0.66 0.85 0.95 0.92 0.78 0.62 0.53 0.56 0.62 0.60 0.56 0.53 0.50 0.47 0.44 0.45 0.46 0.45", "LAK, whole hole": "0.00 0.00 0.00 0.00 0.00 0.00 0.01 0.04 0.11 0.19 0.42 0.89 1.29 1.28 0.96 0.73 0.70 0.71 0.65 0.58 0.53 0.46 0.48 0.59 0.76 0.82 0.70 0.56 0.43 0.38 0.40 0.45 0.46 0.45 0.43 0.41 0.38 0.36 0.36 0.39 0.39"}, "peaks_in_eV_(and_Mb)": {"r²SCAN, whole hole": "534.3 (1.41), 540.3 (0.85), 543.8 (0.49)", "r²SCAN, half a hole": "534.8 (1.28), 540.6 (0.96), 543.6 (0.62)", "LAK, whole hole": "534.2 (1.34), 540.4 (0.83), 543.8 (0.47)"}, "edge_eV": {"r²SCAN, whole hole": 532.77, "r²SCAN, half a hole": 532.79, "LAK, whole hole": 532.69}, "mean_energy_eV": {"r²SCAN, whole hole": 539.05, "r²SCAN, half a hole": 539.45, "LAK, whole hole": 538.99}}, "change_from_the_perfect_film_eV": {"edge": {"r²SCAN, whole hole": 0.1, "r²SCAN, half a hole": -0.1, "LAK, whole hole": 0.05}, "mean energy": {"r²SCAN, whole hole": 0.05, "r²SCAN, half a hole": -0.03, "LAK, whole hole": 0.0}}, "run_times": ["r²SCAN ground state, with core levels and field gradients, in VASP, 2 runs (173 to 174 atoms): 453 to 772 s each on 16 vCPUs (AMD EPYC, Intel Xeon).", "r²SCAN single point with a core hole, and its absorption at that density, in VASP, 2 runs (173 to 174 atoms): 2,160 to 2,467 s each on 16 vCPUs (Intel Xeon).", "r²SCAN single point with half a core hole, and its absorption at that density, in VASP, 2 runs (173 to 174 atoms): 2,213 to 3,582 s each on 16 vCPUs (AMD EPYC, Intel Xeon).", "LAK single point with a core hole, and its absorption at that density, in VASP, 2 runs (173 to 174 atoms): 2,420 to 2,564 s each on 16 vCPUs (AMD EPYC, Intel Xeon).", "LAK ground state, with core levels and field gradients, in VASP, 2 runs (173 to 174 atoms): 513 to 1,231 s each on 16 vCPUs (AMD EPYC)."]}